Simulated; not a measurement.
{"formula": "ZnGa8", "space_group": "I4/mmm", "property": "electric field gradients and quadrupole couplings", "method": {"name": "r²SCAN", "program": "dft", "known_error": "In our tests on 74 crystals, 83 quadrupole couplings of various elements lay typically 10% from the measured ones, and within 25% four times in five, though small ones can be far off."}, "caution": "Some of these results are doubtful; see the notes after them.", "values": {"sites": null}, "structure": {"cell": {"a": 8.733, "c": 4.11}, "sites": [["Zn", "2a", 0, 0, 0], ["Ga", "8h", 0.3366, 0.3366, 0], ["Ga", "8i", 0.33, 0, 0]], "relaxed_in": "r²SCAN", "starting_structure": "a guess, made by putting other elements into a known structure and scaling its cell"}, "ground_state": {"method": "r²SCAN", "program": "dft", "energy_above_hull_meV_per_atom": 134, "magnetic_order": "none"}, "notes_on_the_results": {"notes": ["The gradients are for atoms at rest. Vzz is the tensor's principal value of largest size, in 10²¹ V/m², and η its asymmetry. C_Q is the size of eQVzz/h, for ⁶⁹Ga, which has spin 3/2 and Q = +171 mb (Stone, IAEA, INDC(NDS)-0833, 2021). A site's number counts its element's sites in the structure's order. None is given as a value, since a gradient at Ga didn't settle.", "At Ga1, Vzz = −0.129 at right angles to c and η = 0.58, so ⁶⁹Ga has C_Q = 0.534 MHz and its NQR line at 0.282 MHz. A coarser mesh of k-points changes it by 21%.", "The gradient at Ga2 didn't settle, since its Vzz of about +0.27 changes by 0.09 on a coarser mesh of k-points.", "By Löwdin's projections, Ga1's p orbital along the axis of Vzz holds 0.61 electrons, and the two across it 0.67 each on average. These counts move charge from anions to cations, so they compare only between sites with like neighbours, and to about 0.03 electron. In our tests an imbalance of under 0.2 electron followed the gradient poorly.", "Vzz at other sites: Zn −0.14.", "At another element's site that isn't called unsure, a coarser mesh of k-points may change the gradient by up to a quarter, or by 0.04 × 10²¹ V/m² where it is small."]}, "run_times": {"this_property": ["r²SCAN single point with electric field gradients (9 atoms, 2,560 k-points): 14 s on 16 vCPUs (AMD EPYC).", "r²SCAN single point with electric field gradients (9 atoms, 1,296 k-points): 27 s on 4 vCPUs (AMD EPYC).", "r²SCAN single point (9 atoms, 648 k-points): 25 s on 4 vCPUs (AMD EPYC).", "Together these used 7.2 vCPU-minutes."]}}